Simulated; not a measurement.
{"formula": "Bi2Te3", "space_group": "Fmm2", "property": "refractive index and optical absorption", "method": {"name": "r²SCAN+rVV10 by independent particles, moved to HSE06's gap, without excitons, local fields, phonons or spin–orbit coupling", "program": "dft", "known_error": "In our test on PbTe, whose gap spin–orbit coupling nearly closes, this method falsely made it a solar cell of 28% efficiency."}, "notes": ["Local fields would lower the index and the absorption most for light polarised perpendicular to its layers. In our tests on four layered semiconductors, that index less the one within the layers was 0.2 to 0.6 too high, so a large birefringence may be half the real one, and a small one many times too small or of the wrong sign. If p, d or f levels of Bi and Te form a band edge, spin–orbit coupling mixes them, which can brighten a weak or forbidden transition, though not one that parity forbids, and can shrink the spread between polarisations.", "The onsets share the error of HSE06's gap. In our tests on 56 compounds of Tl, Pb or Bi, HSE06 without spin–orbit coupling missed the measured gap by 0.5 eV on average, and was usually too wide.", "The remaining notes are on the crystal's structure and ground state.", "The ground state's two gaps alone don't show whether spin–orbit coupling has inverted the bands.", "Without spin–orbit coupling, the gap in r²SCAN+rVV10 of a compound of Pb, Bi or Po can be far wider than the real one, as it is in PbTe and Bi₂Te₃.", "With spin–orbit coupling a gap in r²SCAN+rVV10 is usually too narrow, unless the bands are inverted, so it needn't be nearer the real one than the gap without."], "caution": "Some of these results are doubtful; see the notes after them.", "structure": {"cell": {"a": 4.393, "b": 21.723, "c": 7.517}, "sites": [["Bi", "8c", 0, 0.0962, 0], ["Te", "4a", 0, 0, 0.3337], ["Te", "8c", 0, 0.1754, 0.6642]], "relaxed_in": "r²SCAN+rVV10", "starting_structure": "a calculated one from the Alexandria database"}, "values": {"refractive_index_at_long_wavelengths": 4.44, "electronic_permittivity": 19.8, "refractive_index_at_589_nm": 6.47, "refractive_index_at_589_nm_by_polarisation": {"along a": 6.45, "along b": 6.61, "along c": 6.45}, "birefringence_at_long_wavelengths": 0.236, "birefringence_at_589_nm": 0.152, "abbe_number": null, "onset_of_direct_absorption_at_1_per_μm_eV": 1.28, "onset_above_band_gap_eV": 0.48, "onset_of_direct_absorption_at_10_per_μm_eV": 1.63, "direct_absorption_at_589_nm_per_μm": 54, "efficiency_of_an_ideal_solar_cell_0.5_μm_thick_by_direct_absorption_percent": 19.2}, "measured": ["Measured on Bi2Te3 (R-3m): electronic permittivity 50 (single crystal, along c, infrared optics).", "Measured on Bi2Te3 (R-3m): electronic permittivity 85 (in the basal plane).", "Measured on Bi2Te3 (phase not stated): refractive index 9.2 (mean over infrared transmission region).", "Measured on Bi2Te3 (phase not stated): refractive index 9.2 (single crystal, in the basal plane, over 8-14 um wavelength).", "Measured on Bi2Te3 (R-3m): refractive index 9.2 (single crystal, at 11000 nm, 118 K, infrared).", "Measured on Bi2Te3 (R-3m): refractive index 9.2.", "Measured on Bi2Te3 (R-3m): refractive index 9 (at 15000 nm)."], "ground_state": {"method": "r²SCAN+rVV10", "program": "dft", "energy_above_hull_meV_per_atom": 16, "magnetic_order": "none"}, "notes_on_the_results": {"notes": ["Spin–orbit coupling takes much of HSE06's gap, so this spectrum, which lacks it, may be far from the real one.", "Every transition is moved up by 0.14 eV, which makes the least direct gap 0.79 eV, as in HSE06. That is also its band gap.", "The transition across r²SCAN+rVV10's least direct gap, at Γ, is weak: its Kane energy 2|p|²/m is 0.82 eV, as a mean over polarisations (0.00 along a, 2.5 along b and 0.00 along c). The first transition at that point whose mean Kane energy is 1 eV or more lies 0.67 eV higher.", "Direct absorption that is under 1 per μm, but can still matter in a thick piece, begins at the least direct gap of 0.79 eV.", "Some polarisation reaches 1 per μm at 1.16 eV, and at 1.42 eV all of them do, a spread of 0.27 eV. By axis, it is first reached at 1.24 eV along a, 1.16 eV along b and 1.42 eV along c.", "Up to 8 eV, the mean ε₂, smoothed, has peaks of 45 at 2.5 eV and 3.5 at 5.7 eV.", "Light of 589 nm lies above the direct gap, so the index there is the real part of a complex one, which we haven't tested and which can change fast with the wavelength. The mean index doesn't rise from 656 nm to 486, where it is 6.38 and 5.25, so it has no Abbe number.", "Sunlight (AM1.5G) offers 54.9 mA/cm² above the band gap of 0.79 eV, of which a film 500 nm thick on a mirror, with no reflection at its front, absorbs 41.5. With only the radiative loss of a perfect absorber with that gap, a film's efficiency would be 19.2%.", "Spin–orbit coupling, which is left out, narrows the least direct gap by 0.60 eV, and may move the onsets by as much. A solar cell's efficiency could be far from this one.", "Spin–orbit coupling may invert these bands, which would make this spectrum's edge false.", "The remaining notes are on the crystal's structure and ground state.", "The crystal's relaxation moved far from the starting structure.", "The crystal's relaxation began in space group C2 with 5 atoms in the primitive cell, and ended within 0.03 Å of the higher symmetry of space group Fmm2.", "The crystal lies 16 meV per atom above another structure of this formula, a measured one (COD 9012064) in space group R-3m."]}, "run_times": {"this_property": ["HSE06 single point with band energies (5 atoms, 108 k-points, bands at 9 k-points): 44 s on 16 vCPUs (AMD EPYC).", "r²SCAN+rVV10 single point with independent-particle optics, 2 runs (5 atoms, 192 k-points): 35 s (1 k-point for the optics, 10 empty bands) and 8.0 min (32 empty bands) on 4 vCPUs (AMD EPYC).", "Together these used 46 vCPU-minutes."]}}